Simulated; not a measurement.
{"formula": "Ba2AuGe3", "space_group": "Fmmm", "property": "plasma frequency and Fermi velocity", "method": {"name": "r²SCAN", "program": "The DFT code and BoltzTraP2 26.3.1", "known_error": "In our tests on 28 metals, its plasma frequencies missed the measured ones by 13% in the median and were mostly too high, most of all in the magnets Fe and FeSn, at 1.7 and 2.6 times the measured."}, "notes": ["BoltzTraP2 interpolated the bands from 16399 irreducible k-points. The sums over the Fermi surface are at 300 K, without spin–orbit coupling. The plasma frequency is Drude's, unscreened. All electrons are taken to have one mean free path λ, which isn't calculated. Correlations that make electrons heavier are left out."], "structure": {"cell": {"a": 8.826, "b": 9.942, "c": 15.248}, "sites": [["Ba", "8f", 0.25, 0.25, 0.25], ["Ba", "8h", 0, 0.2469, 0], ["Au", "8i", 0, 0, 0.3335], ["Ge", "8i", 0, 0, 0.1643], ["Ge", "16n", 0.2482, 0, 0.0822]], "relaxed_in": "r²SCAN", "starting_structure": "a calculated one, made by putting other elements into a structure from the Materials Project or the Crystallography Open Database and relaxing it with the learned potential PET-OMat"}, "values": {"plasma_frequency_eV": 1.46, "rms_fermi_velocity_1e5_m_per_s": 3.95, "resistivity_times_mean_free_path_1e-16_ohm_m2": 104, "lowest_plasma_frequency_eV": 1.05, "highest_plasma_frequency_eV": 1.88, "resistivity_times_mean_free_path_along_best_axis_1e-16_ohm_m2": 70.7, "resistivity_times_mean_free_path_along_worst_axis_1e-16_ohm_m2": 165}, "ground_state": {"method": "r²SCAN", "program": "dft", "energy_above_hull_meV_per_atom": 0, "magnetic_order": "none"}, "notes_on_the_results": {"notes": ["The plasma frequency is 1.88 eV along a, 1.33 along c and 1.05 along b, with a root mean square of 1.46. On their own k-mesh, these sums have 0.15 states per eV and atom at the Fermi level.", "The resistivity times λ is 70.7 × 10⁻¹⁶ Ω m² along a, 116 along c and 165 along b, with a harmonic mean of 104."]}, "run_times": {"this_property": ["r²SCAN single point with band energies, 27 runs (12 atoms, 147 k-points): from 13 s (bands at 50 k-points) to 1.9 min (bands at 1,363 k-points) on 16 vCPUs (AMD EPYC), summing to 31 min.", "BoltzTraP2, band interpolation and Boltzmann transport, 5 runs (12 atoms, 6 bands): from 5 s (50 irreducible k-points) to 38 s (2,032 irreducible k-points) on 4 vCPUs (AMD EPYC), summing to 64 s.", "BoltzTraP2, band interpolation and Boltzmann transport, 2 runs (12 atoms, 6 bands): 88 s (5,449 irreducible k-points) and 19 min (16,399 irreducible k-points) on 32 vCPUs.", "Together these used 19 vCPU-hours."]}}